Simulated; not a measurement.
{"formula": "Sc2Ir2Zn", "space_group": "C2/c", "property": "Mössbauer parameters", "of": {"nucleus": "193Ir"}, "method": {"name": "r²SCAN", "program": "dft", "known_error": "These runs use's own PAW data, which differ from the ground state's."}, "notes": ["Spin–orbit coupling is left out, which can move the gradients at and beside Ir. In our tests it moved some heavy elements' by next to nothing, and Bi's in Bi₂Se₃ by over half."], "structure": {"cell": {"a": 9.708, "b": 5.054, "c": 7.659, "beta": 109.18}, "sites": [["Sc", "8f", 0.1458, 0.1571, 0.1488], ["Ir", "8f", 0.1355, 0.3446, 0.5175], ["Zn", "4e", 0, 0.6636, 0.25]], "relaxed_in": "r²SCAN", "starting_structure": "a guess, made by putting other elements into a known structure and scaling its cell"}, "values": {"sites": {"Ir": {"isomer_shift_mm_per_s": 1.82, "quadrupole_splitting_mm_per_s": -6.23, "Vzz_1e21_V_per_m2": -39.0, "asymmetry": 0.46, "Vzz_axis": "towards a neighbouring Ir"}}}, "ground_state": {"method": "r²SCAN", "program": "dft", "energy_above_hull_meV_per_atom": 123, "magnetic_order": "none"}, "notes_on_the_results": {"notes": ["The parameters are for atoms at rest. Velocities are for the γ ray of 73 keV. The splitting has the sign of eQVzz, for the ground level's tabulated quadrupole moment Q of +751 mb (Stone, IAEA, INDC(NDS)-0833, 2021).", "By Löwdin's projections in the DFT code, Ir's d orbitals hold 8.25 electrons, and dxy + dx²−y² − (dxz + dyz)/2 − dz² is +0.19, with z along the axis of Vzz. These counts move charge from anions to cations, so they compare only between sites with like neighbours, and to about 0.03 electron. A positive imbalance makes Vzz more positive, but uneven p orbitals, which aren't counted, often outweigh it.", "The isomer shift is against Ir metal, from the density at the nucleus by a straight line that is fitted to the measured shifts of 7 sites. So few sites make the known error itself unsure, and five of them are complex ions, which we calculated in salts of our own choice."]}, "run_times": {"this_property": ["r²SCAN single point with electric field gradients (10 atoms, 2,673 k-points): 46 s on 16 vCPUs (Intel Xeon).", "r²SCAN single point with electric field gradients on a coarser k-mesh as a check (10 atoms, 1,183 k-points): 54 s on 4 vCPUs (Intel Xeon).", "r²SCAN single point (10 atoms, 540 k-points): 20 s on 16 vCPUs (AMD EPYC).", "Together these used 21 vCPU-minutes."]}}